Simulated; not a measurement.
{"formula": "K2MnSi3O8", "space_group": "P1", "property": "magnetic ordering temperature, exchange couplings and magnons", "method": {"name": "r²SCAN+U (U = 1.7 eV on Mn) fit to collinear orders' energies, with a classical Monte Carlo", "program": "The DFT code and UppASD 6.0.2", "known_error": "On oxides and fluorides with a U it was mostly too low, and came within a quarter of the measured ordering temperature for 7 of 9 in our first test but only 1 of 11 in a second, where it gave 0.1 to 2 times the measured one, and it was far too high for a ferromagnetic iodide."}, "notes": ["These values belong to the calculated collinear order, which may well not be the real one, and another order would have others.", "The couplings are from the energies of collinear orders, with the relaxed crystal held. 14 runs were made, in cells of up to 28 atoms. The k-meshes have 24 to 36 points.", "The model leaves out anisotropy, which can hold a collinear order against a small gain.", "The Curie–Weiss temperature is much rougher than an ordering temperature, and can have the wrong sign where couplings compete.", "A coupling's neighbours are the number of such pairs that an atom of its first site has, on average.", "With the same couplings, quantum spins S would have mean-field and Curie–Weiss temperatures (S + 1)/S times as large as these classical ones.", "With a U the couplings and magnons may still be too strong. Classical spins order too low, which can hide that in the temperature.", "The remaining notes are on the crystal's structure and ground state.", "In our tests on oxides of divalent Mn or Ni, the gap in r²SCAN with a U was mostly too narrow, by up to 1.8 eV.", "r²SCAN+U can choose the wrong magnetic order, or give one to a crystal that really has none."], "caution": "Some of these results are doubtful; see the notes after them.", "values": {"curie_temperature_K": null, "mean_field_temperature_K": null, "curie_weiss_temperature_K": -1.1, "model_keeps_the_order": false, "magnon_bandwidth_meV": null, "mean_spins_with_what_they_induce_μB": {"Mn": 5.0}, "chief_couplings": [{"pair": "Mn–Mn", "distance_Å": 5.16, "neighbours": 2, "J_meV": -0.09}, {"pair": "Mn–Mn", "distance_Å": 6.8, "neighbours": 2, "J_meV": -0.02}, {"pair": "Mn–Mn", "distance_Å": 6.84, "neighbours": 4, "J_meV": -0.01}, {"pair": "Mn–Mn", "distance_Å": 6.89, "neighbours": 2, "J_meV": -0.01}, {"pair": "Mn–Mn", "distance_Å": 8.65, "neighbours": 2, "J_meV": 0.0}, {"pair": "Mn–Mn", "distance_Å": 9.27, "neighbours": 2, "J_meV": 0.0}]}, "structure": {"cell": {"a": 5.164, "b": 6.803, "c": 6.847, "alpha": 78.61, "beta": 68.37, "gamma": 68.12}, "sites": [["K", "1a", 0, 0, 0], ["K", "1a", 0.0672, 0.3796, 0.385], ["Mn", "1a", 0.7267, 0.5744, 0.961], ["Si", "1a", 0.3225, 0.7782, 0.4429], ["Si", "1a", 0.3914, 0.3961, 0.7782], ["Si", "1a", 0.6586, 0.983, 0.5867], ["O", "1a", 0.0048, 0.9703, 0.459], ["O", "1a", 0.1264, 0.3772, 0.9877], ["O", "1a", 0.2674, 0.6368, 0.6663], ["O", "1a", 0.4238, 0.643, 0.2493], ["O", "1a", 0.4593, 0.2345, 0.5978], ["O", "1a", 0.5623, 0.8925, 0.4255], ["O", "1a", 0.6088, 0.8672, 0.8142], ["O", "1a", 0.6983, 0.3598, 0.808]], "relaxed_in": "r²SCAN+U (U = 1.7 eV on Mn)", "starting_structure": "a guess, made by putting other elements into another crystal's structure, and relaxing or resizing it with learned potentials"}, "ground_state": {"method": "r²SCAN+U", "program": "dft", "energy_above_hull_meV_per_atom": 4, "magnetic_order": "ferromagnetic", "kind_of_order_is_decided_in_this_method": false}, "notes_on_the_results": {"notes": ["They are fitted to E = −Σ J e·e over pairs of unit vectors, so a positive J favours parallel spins. There are 7 couplings, out to 9.3 Å, which take in those of longer bonds. They have as many terms as there are energies, so nothing tests the fit. One of the orders lies 0.24 meV per spin below the calculated order.", "All of one atom's couplings add up to: Mn −0.28 meV.", "Cooled in UppASD, the model ends in another collinear order, 0.24 meV per spin below this order. In that state the Mn–Mn pairs at 5.16 Å that are parallel in this order have a mean cosine of −1.00, and the Mn–Mn pairs at 6.80 Å that are parallel in this order have a mean cosine of −1.00.", "In a classical Monte Carlo (UppASD) the cooled state orders at 0.31 K, against 0.79 K in mean field. Since that state isn't the collinear order that was calculated, neither of its temperatures is given as a value.", "The remaining notes are on the crystal's structure and ground state.", "The magnetic order is undecided, since the lowest states are too close to rank with confidence.", "The gap depends on the order: in r²SCAN+U and on the same k-points, another state, with opposed spins and no net moment, has a gap that is 0.20 eV wider."]}, "run_times": {"this_property": ["r²SCAN+U single point, 14 runs (28 atoms, spin-polarised): from 7 s (24 k-points) to 43 s (36 k-points) on 16 vCPUs, summing to 4.6 min.", "UppASD, classical Heisenberg Monte Carlo temperature scan with the model's ground state (1 spin and 7 couplings per cell, supercells of some thousands of spins): 28 s on 16 vCPUs (AMD EPYC).", "Together these used 81 vCPU-minutes."]}}